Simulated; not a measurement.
{"formula": "PbSnSe2", "space_group": "P4/mmm", "property": "plasma frequency and Fermi velocity", "method": {"name": "r²SCAN+rVV10", "program": "The DFT code and BoltzTraP2 26.3.1", "known_error": "In our tests on 28 metals, its plasma frequencies missed the measured ones by 13% in the median and were mostly too high, most of all in the magnets Fe and FeSn, at 1.7 and 2.6 times the measured."}, "caution": "Some of these results are doubtful; see the notes after them.", "values": {"plasma_frequency_eV": null, "rms_fermi_velocity_1e5_m_per_s": null, "resistivity_times_mean_free_path_1e-16_ohm_m2": null}, "structure": {"cell": {"a": 4.291, "c": 6.069}, "sites": [["Pb", "1a", 0, 0, 0], ["Sn", "1d", 0.5, 0.5, 0.5], ["Se", "1b", 0, 0, 0.5], ["Se", "1c", 0.5, 0.5, 0]], "relaxed_in": "r²SCAN+rVV10", "starting_structure": "a calculated one from the Open Quantum Materials Database"}, "ground_state": {"method": "r²SCAN+rVV10", "program": "dft", "energy_above_hull_meV_per_atom": 28, "magnetic_order": "none"}, "notes_on_the_results": {"notes": ["BoltzTraP2 interpolated the bands from 15220 irreducible k-points. The sums over the Fermi surface are at 300 K, without spin–orbit coupling. The plasma frequency is Drude's, unscreened. All electrons are taken to have one mean free path λ, which isn't calculated. Correlations that make electrons heavier are left out. The figures below failed a check, so they are only a guide, and aren't given as values.", "The plasma frequency is 0.40 eV in the ab plane and 0.33 along c, with a root mean square of 0.38. The root-mean-square velocity is 4.06 × 10⁵ m/s. On their own k-mesh, these sums have 0.009 states per eV and atom at the Fermi level.", "The resistivity times λ is 1400 × 10⁻¹⁶ Ω m² in the ab plane and 2100 along c, with a harmonic mean of 1500. A product of over 999 isn't given as a value, since it is only rough, and the k-mesh's noise can make it far too low.", "With under 0.02 states per eV and atom at the Fermi level the sums are unsure, since the k-meshes may miss or misjudge such small pockets of carriers.", "These figures aren't quite converged: between the two densest k-meshes that were used, the lowest, the middle and the highest plasma frequency differ by 0.02, 0.02 and 0.02 eV, and their root mean square by 6%.", "The remaining notes are on the crystal's structure and ground state.", "The ground state's bands, in r²SCAN+rVV10, touch or overlap only slightly, and that functional can close a real gap."]}, "run_times": {"this_property": ["r²SCAN+rVV10 single point with band energies, 8 runs (4 atoms, 245 k-points): from 12 s (bands at 75 k-points) to 28 s (bands at 320 k-points) on 4 vCPUs (Intel Xeon), summing to 2.6 min.", "r²SCAN+rVV10 single point with band energies, 11 runs (4 atoms, 245 k-points): from 8 s (bands at 432 k-points) to 45 s (bands at 3,044 k-points) on 16 vCPUs, summing to 3.4 min.", "BoltzTraP2, band interpolation and Boltzmann transport, 5 runs (4 atoms): from 3 s (3 bands, 75 irreducible k-points) to 59 s (4 bands, 2,783 irreducible k-points) on 4 vCPUs (AMD EPYC), summing to 80 s.", "BoltzTraP2, band interpolation and Boltzmann transport, 2 runs (4 atoms, 4 bands): 4.9 min (7,590 irreducible k-points) and 19 min (15,220 irreducible k-points) on 32 vCPUs (AMD EPYC).", "Together these used 14 vCPU-hours."]}}